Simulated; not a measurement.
{"formula": "CsZn2(BO3)Cl2", "space_group": "R32", "property": "elastic stiffness", "method": {"name": "r²SCAN, from the stresses under strains of about 1% with the atoms relaxed, at 0 K", "program": "dft", "known_error": "In our tests of r²SCAN on semiconductors and insulators without moments, the bulk modulus was typically 6% from the measured one (167 crystals), and the shear modulus 4%, mostly too high (57)."}, "notes": ["The constants are the independent ones, in Voigt's notation, with x along a and y in the plane of a and b.", "The first three moduli are a polycrystal's, as Hill's means of Reuss's and Voigt's bounds, and they give the sound speeds and the Debye temperature. The hydrostatic bulk modulus is a single crystal's, in the limit of zero pressure. The minimum conductivity is Cahill's estimate of what vibrations alone would carry in the same solid fully disordered, at high temperature, and isn't the crystal's.", "An elastically stable crystal can still have unstable vibrations.", "The remaining notes are on the crystal's structure and ground state.", "The gap in r²SCAN is typically 20 to 30% too narrow, by our tests."], "caution": "Some of these results are doubtful; see the notes after them.", "values": {"bulk_modulus_GPa": 36.5, "shear_modulus_GPa": 13.5, "young_modulus_GPa": 36.0, "poisson_ratio": 0.34, "elastically_stable": true, "elastic_constants_GPa": {"C11": 90.3, "C12": 38.2, "C13": 22.6, "C33": 32.8, "C44": 7.0, "C14": 4.2}, "density_g_per_cm3": 3.14, "hydrostatic_bulk_modulus_GPa": 30.8, "bulk_modulus_bounds_GPa": [30.8, 42.2], "shear_modulus_bounds_GPa": [10.3, 16.7], "universal_anisotropy_index": 3.5, "bulk_over_shear_modulus": 2.71, "young_moduli_along_x_y_z_GPa": [63.4, 63.4, 24.9], "linear_compressibilities_along_x_y_z_per_TPa": [3.19, 3.19, 26.1], "longitudinal_sound_speed_km_per_s": 4.17, "transverse_sound_speed_km_per_s": 2.07, "mean_sound_speed_km_per_s": 2.33, "debye_temperature_K": 243, "minimum_lattice_thermal_conductivity_W_per_m_K": 0.57}, "structure": {"cell": {"a": 4.992, "c": 28.923}, "sites": [["Cs", "3a", 0, 0, 0], ["Zn", "6c", 0, 0, 0.1905], ["B", "3b", 0, 0, 0.5], ["O", "9e", 0.2755, 0, 0.5], ["Cl", "6c", 0, 0, 0.2687]], "relaxed_in": "r²SCAN", "starting_structure": "a calculated one from the Open Quantum Materials Database"}, "ground_state": {"method": "r²SCAN", "program": "dft", "energy_above_hull_meV_per_atom": 11, "magnetic_order": "none"}, "notes_on_the_results": {"notes": ["The crystal is so anisotropic that its polycrystal's moduli are only a rough guide."]}, "run_times": {"this_property": ["r²SCAN relaxation in a fixed cell for the elastic constants, 4 runs (9 atoms, 100 k-points, 5 steps): 13 to 23 s each on 16 vCPUs (AMD EPYC), summing to 66 s.", "r²SCAN relaxation in a fixed cell for the elastic constants (9 atoms, 100 k-points, 2 steps): 15 s on 4 vCPUs (AMD EPYC).", "Together these used 19 vCPU-minutes."]}}